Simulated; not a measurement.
{"formula": "SrY2Mg", "space_group": "P4mm", "property": "magnetic moments under pressure", "method": {"name": "r²SCAN, from cells of slightly less and more volume with the shape and atoms relaxed, at 0 K", "program": "dft", "known_error": "In our tests of r²SCAN on three strongly magnetic metals, the net moment's fall with pressure was within 12% of the measured one in two of them, but three times too small in YFe₂, and in 29 crystals whose d ln m/d ln V was 1 or more, another meta-GGA found no magnetic order in half, and typically differed by a factor of two in the rest."}, "notes": ["The remaining notes are on the crystal's structure and ground state.", "r²SCAN can give a metal moments that are too large, or that the real one lacks, and can choose the wrong order."], "caution": "Some of these results are doubtful; see the notes after them.", "values": {"log_moment_slope_with_log_volume": 0.45, "hydrostatic_bulk_modulus_GPa": 28.9}, "structure": {"cell": {"a": 3.811, "c": 9.677}, "sites": [["Sr", "1a", 0, 0, 0], ["Y", "1a", 0, 0, 0.4452], ["Y", "1b", 0.5, 0.5, 0.6841], ["Mg", "1b", 0.5, 0.5, 0.2486]], "relaxed_in": "r²SCAN", "starting_structure": "a calculated one from the Alexandria database"}, "ground_state": {"method": "r²SCAN", "program": "dft", "energy_above_hull_meV_per_atom": 99, "magnetic_order": "antiferromagnetic", "kind_of_order_is_decided_in_this_method": false}, "notes_on_the_results": {"notes": ["With 2% less and more volume (steps of 0.02 in ln V), and the shape and atoms relaxed, in the same magnetic order, the pressure changes by +0.60 and −0.56 GPa, which is a bulk modulus of 28.9 GPa. Each 1% of volume changes a by 0.35% and c by 0.30%.", "The integral of the spin density's size, which is 0.35 μB per atom, changes by −1.07% when squeezed and by +0.73% when stretched, so d ln m/d ln V is 0.45.", "Its elastic constants didn't settle whether the structure is mechanically stable, and these results are for it with its symmetry kept.", "The remaining notes are on the crystal's structure and ground state.", "The magnetic order is undecided, since the lowest states are too close to rank with confidence."]}, "run_times": {"this_property": ["r²SCAN relaxation in a fixed cell, 5 runs (8 atoms, 324 k-points, spin-polarised): from 38 s (1 step) to 45 s (2 steps) on 16 vCPUs (Intel Xeon), summing to 3.5 min."]}}